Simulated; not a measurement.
{"formula": "Sc13Mg3", "space_group": "Amm2", "property": "orbital make-up of the electronic states", "method": {"name": "r²SCAN, with Löwdin's projections of the states", "program": "our DFT code", "known_error": "In our tests on 61 crystals, our DFT code and VASP agreed within 0.05 eV on a centre and 1 point on a share nine times in ten, but another choice of orbitals often changes a share by 10 to 60% of itself, and typically moves a centre by 0.1 eV, or by 0.3 for an early metal's d and 0.7 for a metal's p."}, "notes": ["Our DFT code projects the states on free atoms' orbitals, made orthogonal by Löwdin's method, and our own script averages over energy, so counts and shares are approximate.", "A shell's centre is the mean energy of the middle 80% of its filled states, over all its element's atoms, and its marks are the means around their 10% and 90% points. Its count includes its share of the bonds, so a formally empty shell has one too.", "Energies are from the Fermi level, and states are counted down to −17 eV. A shell may have gaps between its marks, so its centre is a mean and needn't be a level. Weight in a distant band can pull a mark far out, and the centre too.", "Densities of states are of both spins, and are converged to about 5%, except beside narrow peaks and in dips. Those at the Fermi level are averaged over about 0.1 eV, so beside a steep edge they take in its tail.", "The rest of the states lies in shells that aren't named, such as most elements' outer s, or in no orbital, as between the atoms. Most metals' empty p shells aren't projected on, so their neighbours' counts and shares take in part of that weight.", "The d shell of Sc is wide enough to take in part of the neighbours' states, so its weight in the filled states and at the Fermi level can be too high.", "The remaining notes are on the crystal's structure and ground state.", "r²SCAN can give a metal moments that are too large, or that the real one lacks, and can choose the wrong order."], "structure": {"cell": {"a": 6.528, "b": 10.638, "c": 11.311}, "sites": [["Sc", "2a", 0, 0, 0], ["Sc", "2a", 0, 0, 0.5002], ["Sc", "2b", 0.5, 0, 0.4994], ["Sc", "4c", 0.2457, 0, 0.7523], ["Sc", "4d", 0, 0.2548, 0.8287], ["Sc", "4e", 0.5, 0.2476, 0.8379], ["Sc", "8f", 0.2502, 0.2468, 0.5828], ["Mg", "2b", 0.5, 0, 0.0039], ["Mg", "4c", 0.2544, 0, 0.2451]], "relaxed_in": "r²SCAN", "starting_structure": "a calculated one from the Alexandria database"}, "values": {"filled_shells": {"Sc 3d": {"electrons_per_atom": 1.9, "centre_eV": -0.89, "lower_mark_eV": -2.1, "upper_mark_eV": -0.2}}, "states_at_the_fermi_level_per_eV_per_atom": 1.0, "mean_states_per_eV_per_atom_in_ranges_from_the_fermi_level": {"−1.5 to 0 eV": 1.07, "−0.3 to 0 eV": 1.11, "0 to 0.3 eV": 1.11, "0 to 1.5 eV": 1.4}, "shares_at_the_fermi_level_percent": {"Sc 3d": 82, "the rest": 18}, "states_at_the_fermi_level_per_eV_per_atom_of_its_element": {"Sc 3d": 1.01}}, "ground_state": {"method": "r²SCAN", "program": "our DFT code", "energy_above_hull_meV_per_atom": 40, "magnetic_order": "ferromagnetic"}, "notes_on_the_results": {"notes": ["Within 1.5 eV of the Fermi level the density of states, per eV and atom and averaged over about 0.1 eV, is highest (1.68) at +1.20 eV. Within 1.5 eV of the Fermi level it is lowest (0.70) at the lower end of that range."]}, "run_times": {"this_property": ["Our DFT code, r²SCAN single point with density of states (16 atoms, 150 k-points, 810-point k-mesh for the density of states, spin-polarised): 4.0 min on 16 vCPUs (AMD EPYC)."]}}